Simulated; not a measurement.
{"formula": "BaLa4Cr4TiO15", "space_group": "Cmmm", "property": "relaxed structure and formation energy", "method": {"name": "r²SCAN+U (U = 1 eV on Cr and 1.4 eV on Ti)", "program": "dft", "known_error": "On oxides and halides with a U in our tests, it missed measured formation enthalpies by 0.03 eV per atom and volumes by 1% on average. Its competing phases and elements may have used any of our builds. Put on one zero, their energies agreed within 0.13 meV per atom in nine of ten, but about one magnetic run in fifty ended in another state."}, "notes": ["A learned potential took the relaxation's first steps, and DFT finished it. No distortion of lower symmetry was looked for, except any that an order of spins or orbitals brings, so the crystal may be unstable against one.", "The hull is built from a list of measured and predicted phases of these elements, in the same method. Most of those were relaxed by a learned potential and then loosely by DFT, which in a few left the potential's cell as it was.", "The energies of the metals with a U, and of O₂, F₂ and Cl₂, each have a shift that is fitted to measured formation enthalpies.", "A label such as La1 counts that element's sites, in the structure's order.", "The formation energy is relative to bcc Ba, double hcp La, Cr's fitted energy, Ti's fitted energy and O₂'s fitted energy.", "In our tests on oxides, the gap in r²SCAN with a U missed measured ones by 0.5 eV on average, and was about as often too wide as too narrow.", "r²SCAN+U can choose the wrong magnetic order, or give one to a crystal that really has none."], "structure": {"cell": {"a": 5.537, "b": 27.493, "c": 3.899}, "sites": [["Ba", "2a", 0, 0, 0], ["La", "4i", 0, 0.1997, 0], ["La", "4i", 0, 0.3969, 0], ["Cr", "4j", 0, 0.101, 0.5], ["Cr", "4j", 0, 0.2994, 0.5], ["Ti", "2c", 0.5, 0, 0.5], ["O", "2b", 0.5, 0, 0], ["O", "4f", 0.25, 0.25, 0.5], ["O", "4i", 0, 0.1049, 0], ["O", "4i", 0, 0.3004, 0], ["O", "8q", 0.2375, 0.4478, 0.5], ["O", "8q", 0.2498, 0.3492, 0.5]], "relaxed_in": "r²SCAN+U (U = 1 eV on Cr and 1.4 eV on Ti)", "before_relaxation": {"source": "a calculated one from the Materials Project", "space_group": "Cmmm", "cell": {"a": 5.601, "b": 27.767, "c": 3.955}, "sites": [["Ba", "2a", 0, 0, 0], ["La", "4i", 0, 0.199, 0], ["La", "4i", 0, 0.3968, 0], ["Cr", "4j", 0, 0.1005, 0.5], ["Cr", "4j", 0, 0.2994, 0.5], ["Ti", "2c", 0.5, 0, 0.5], ["O", "2b", 0.5, 0, 0], ["O", "4f", 0.25, 0.25, 0.5], ["O", "4i", 0, 0.1053, 0], ["O", "4i", 0, 0.3012, 0], ["O", "8q", 0.2363, 0.4481, 0.5], ["O", "8q", 0.2494, 0.3496, 0.5]]}}, "values": {"formation_energy_eV_per_atom": -3.212, "energy_above_hull_meV_per_atom": 29, "band_gap_eV": 2.15, "density_g_per_cm3": 6.65, "volume_Å3_per_atom": 11.87, "magnetic_order": "antiferromagnetic", "kind_of_order_is_decided_in_this_method": true, "net_moment_μB_per_formula_unit": 0.0, "dimensions_of_bonding": 3, "is_polar": false, "nearest_neighbours_Å": {"Cr–O": 1.94, "Ti–O": 1.95, "La–O": 2.61, "Ba–O": 2.77}, "neighbours": {"Ba": "12 O (2 at 2.77, 8 at 2.82 and 2 at 2.88 Å) [BaO₁₂ cuboctahedron]", "La1 and La2": "12 O at 2.61 to 2.83 Å [LaO₁₂ cuboctahedron]", "Cr1 and Cr2": "6 O at 1.94 to 1.98 Å [CrO₆ octahedron, angles 87 to 95°]", "Ti": "6 O at 1.95 Å [TiO₆ octahedron, angles 85 to 95°]", "O1": "2 Ti at 1.95 Å (180° apart), 2 Ba at 2.77 Å and 2 La at 2.83 Å", "O2, O4 and O6": "2 Cr at 1.94 to 1.95 Å (178 to 180° apart) and 4 La at 2.65 to 2.77 Å", "O3": "2 Cr at 1.95 Å (174° apart), 3 La (1 at 2.61 and 2 at 2.77 Å) and 1 Ba at 2.88 Å", "O5": "1 Ti at 1.95 Å, 1 Cr at 1.98 Å (Ti–O–Cr 175°), 2 La at 2.74 Å and 2 Ba at 2.82 Å"}, "shortest_distances_of_other_pairs_Å": {"La–Cr": 3.31, "Ba–Ti": 3.39, "Ba–Cr": 3.39, "La–Ti": 3.44, "La–La": 3.84, "Cr–Cr": 3.88, "Ba–Ba": 3.9, "Ti–Ti": 3.9, "Cr–Ti": 3.92, "Ba–La": 3.96}, "lowest_mixture_of_other_formulas": [{"formula": "LaCrO3", "space_group": "Pnma", "share_of_atoms": 0.8, "formation_energy_eV_per_atom": -3.199, "structure_is_from": "the Materials Project"}, {"formula": "BaTiO3", "space_group": "R3m", "share_of_atoms": 0.2, "formation_energy_eV_per_atom": -3.412, "structure_is_from": "the Materials Project"}], "energy_above_that_mixture_meV_per_atom": 29}, "notes_on_the_results": {"notes": ["Through its 12 O, Ba shares faces with 2 Ba, 4 La, 4 Cr and 4 Ti, and corners with 2 Ba and 10 La. Through its 12 O, La1 shares faces with 6 La and 8 Cr, and corners with 1 Ba and 11 La. Through its 12 O, La2 shares faces with 2 Ba, 4 La, 6 Cr and 2 Ti, and corners with 4 Ba and 8 La. Through its 6 O, Cr1 shares faces with 2 Ba and 6 La, and corners with 4 Cr (Cr–O–Cr 174 to 180°) and 2 Ti. Through its 6 O, Cr2 shares faces with 8 La, and corners with 6 Cr (Cr–O–Cr 178 to 180°). Through its 6 O, Ti shares faces with 4 Ba and 4 La, and corners with 4 Cr and 2 Ti (Ti–O–Ti 180°).", "No other structure of this formula was found to lie lower.", "Occupations of the d shells' natural orbitals, out of 1 for each spin, with U = 1 eV on Cr and 1.4 eV on Ti: Cr1, majority 0.98 × 2, 0.97, 0.30 × 2 and minority 0.24 × 2, 0.12, 0.11 × 2; Cr2, majority 0.98 × 3, 0.30 × 2 and minority 0.24 × 2, 0.12 × 3; Ti, 0.29 × 2, 0.19, 0.18 × 2 in both spins.", "Whether the band gap is direct is left open, since the calculated cell, of 50 atoms, is nearly 10 copies of a smaller one, whose bands it folds together."]}, "run_times": {"relaxation_and_ground_state": ["The learned potential PET-OMat, first guess at the structure, which DFT may not use (25 atoms): 12 s on 4 vCPUs (Intel Xeon).", "r²SCAN+U single point, 12 runs (25 atoms): from 14 s (25 k-points, light settings) to 29 s (25 k-points, spin-polarised, light settings) on 4 vCPUs (AMD EPYC), summing to 4.6 min.", "r²SCAN+U single point, 23 runs (spin-polarised): from 10 s (25 atoms, 60 k-points, light settings) to 49 s (50 atoms, 16 k-points, light settings) on 16 vCPUs (AMD EPYC), summing to 7.5 min.", "r²SCAN+U relaxation, 2 runs (spin-polarised, 5 steps): 22 s (25 atoms, 30 k-points) and 41 s (50 atoms, 20 k-points) on 16 vCPUs (AMD EPYC).", "r²SCAN+U single point with band energies, 2 runs (50 atoms, 60 k-points, spin-polarised): 42 s (bands at 17 k-points) and 97 s (bands at 49 k-points) on 16 vCPUs (AMD EPYC).", "Together these used 3.2 vCPU-hours."]}}